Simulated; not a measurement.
{"formula": "SrMgAu2Ge2", "space_group": "P-3m1", "property": "plasma frequency and Fermi velocity", "method": {"name": "r²SCAN", "program": "The DFT code and BoltzTraP2 26.3.1", "known_error": "In our tests on 28 metals, its plasma frequencies missed the measured ones by 13% in the median and were mostly too high, most of all in the magnets Fe and FeSn, at 1.7 and 2.6 times the measured."}, "notes": ["BoltzTraP2 interpolated the bands from 523 irreducible k-points. The sums over the Fermi surface are at 300 K, without spin–orbit coupling. The plasma frequency is Drude's, unscreened. All electrons are taken to have one mean free path λ, which isn't calculated. Correlations that make electrons heavier are left out."], "values": {"plasma_frequency_eV": 4.53, "rms_fermi_velocity_1e5_m_per_s": 6.94, "resistivity_times_mean_free_path_1e-16_ohm_m2": 17.2, "lowest_plasma_frequency_eV": 4.08, "highest_plasma_frequency_eV": 4.74, "resistivity_times_mean_free_path_along_best_axis_1e-16_ohm_m2": 16.2, "resistivity_times_mean_free_path_along_worst_axis_1e-16_ohm_m2": 19.7}, "structure": {"cell": {"a": 4.438, "c": 7.445}, "sites": [["Sr", "1a", 0, 0, 0], ["Mg", "1b", 0, 0, 0.5], ["Au", "2d", "1/3", "2/3", 0.318], ["Ge", "2d", "1/3", "2/3", 0.7214]], "relaxed_in": "r²SCAN", "starting_structure": "a calculated one from the Alexandria database"}, "ground_state": {"method": "r²SCAN", "program": "dft", "energy_above_hull_meV_per_atom": 39, "magnetic_order": "none"}, "notes_on_the_results": {"notes": ["The plasma frequency is 4.74 eV in the ab plane and 4.08 along c, with a root mean square of 4.53. On their own k-mesh, these sums have 0.34 states per eV and atom at the Fermi level.", "The resistivity times λ is 16.2 × 10⁻¹⁶ Ω m² in the ab plane and 19.7 along c, with a harmonic mean of 17.2."]}, "run_times": {"this_property": ["r²SCAN single point with band energies, 2 runs (6 atoms, 450 k-points): 13 s (bands at 82 k-points) and 20 s (bands at 202 k-points) on 4 vCPUs (AMD EPYC).", "r²SCAN single point with band energies, 3 runs (6 atoms, 450 k-points): from 10 s (bands at 320 k-points) to 13 s (bands at 523 k-points) on 16 vCPUs (AMD EPYC), summing to 33 s.", "BoltzTraP2, band interpolation and Boltzmann transport, 3 runs (6 atoms, 5 bands): from 10 s (82 irreducible k-points) to 12 s (523 irreducible k-points) on 4 vCPUs (Intel Xeon), summing to 34 s.", "Together these used 13 vCPU-minutes."]}}